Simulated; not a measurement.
{"formula": "BaSr4Ti5O15", "space_group": "P4/mmm", "property": "effective masses", "method": {"name": "r²SCAN without spin–orbit coupling or phonons, as the bare bands' conductivity masses, averaged over each edge's carriers at 300 K", "program": "The DFT code and BoltzTraP2 26.3.1", "known_error": "In our tests against HSE06 with spin–orbit coupling, r²SCAN's mean masses were 8% off for the electrons of 12 semiconductors and 13% off for the holes of nine, which were mostly too light."}, "notes": ["A carrier's mass is the harmonic mean over directions.", "The distance to the next band is the least at one k-point, among the states within 0.1 eV of the edge.", "The calculated cell is nearly 5 copies of a smaller one. That folds the bands, so the next band can be the same one, brought from another wavevector.", "The remaining notes are on the crystal's structure and ground state.", "The gap in r²SCAN is typically 20 to 30% too narrow, by our tests."], "values": {"electron_mass_mₑ": 0.72, "electron_masses_by_direction_mₑ": {"in the ab plane": 0.68, "along c": 0.8}, "electron_density_of_states_mass_mₑ": 2.2, "effective_density_of_conduction_states_at_300_K_per_cm3": 7.9e+19, "distance_to_the_next_conduction_band_eV": 0.0, "hole_mass_mₑ": 2.1, "hole_masses_by_direction_mₑ": {"in the ab plane": 1.9, "along c": 2.6}, "hole_density_of_states_mass_mₑ": 5.1, "effective_density_of_valence_states_at_300_K_per_cm3": 2.9e+20, "distance_to_the_next_valence_band_eV": 0.0}, "structure": {"cell": {"a": 3.925, "c": 19.623}, "sites": [["Ba", "1a", 0, 0, 0], ["Sr", "2g", 0, 0, 0.2023], ["Sr", "2g", 0, 0, 0.4007], ["Ti", "1d", 0.5, 0.5, 0.5], ["Ti", "2h", 0.5, 0.5, 0.1033], ["Ti", "2h", 0.5, 0.5, 0.3015], ["O", "1c", 0.5, 0.5, 0], ["O", "2e", 0, 0.5, 0.5], ["O", "2h", 0.5, 0.5, 0.2022], ["O", "2h", 0.5, 0.5, 0.4007], ["O", "4i", 0, 0.5, 0.1046], ["O", "4i", 0, 0.5, 0.3015]], "relaxed_in": "r²SCAN", "starting_structure": "a calculated one from the Materials Project"}, "ground_state": {"method": "r²SCAN", "program": "dft", "energy_above_hull_meV_per_atom": 3, "magnetic_order": "none"}, "run_times": {"this_property": ["r²SCAN single point with band energies, 6 runs (25 atoms, 32 k-points): from 10 s (bands at 40 k-points) to 28 s (bands at 320 k-points) on 16 vCPUs (AMD EPYC), summing to 2.0 min.", "r²SCAN single point with band energies (25 atoms, 32 k-points, bands at 1 k-point): 12 s on 4 vCPUs (AMD EPYC).", "BoltzTraP2, band interpolation and Boltzmann transport (25 atoms, 20 bands, 644 irreducible k-points): 21 s on 4 vCPUs (Intel Xeon).", "Together these used 35 vCPU-minutes."]}}